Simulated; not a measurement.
{"formula": "Yb3Cu4Si4", "space_group": "Immm", "property": "a calculation that gave no result", "of": {"calculation": "small strains"}, "method": {"name": "small strains, for the crystal as relaxed in r²SCAN", "program": "The DFT code for the ground state"}, "notes": ["The remaining notes are on the crystal's structure and ground state.", "r²SCAN binds trivalent Yb too weakly, by about 0.6 eV for each Yb atom beyond its usual error, and divalent YbCl₂ by 0.4, in our tests against measurement. It also puts Yb's filled 4f levels too high, which narrows the gap of a compound of divalent Yb or closes it.", "r²SCAN can give a metal moments that are too large, or that the real one lacks, and can choose the wrong order."], "caution": "The crystal's structure or ground state is in some doubt; see the notes after the results.", "structure": {"cell": {"a": 4.105, "b": 6.53, "c": 13.515}, "sites": [["Yb", "2a", 0, 0, 0], ["Yb", "4j", 0.5, 0, 0.3707], ["Cu", "8l", 0, 0.3096, 0.3303], ["Si", "4h", 0, 0.1819, 0.5], ["Si", "4i", 0, 0, 0.2173]], "relaxed_in": "r²SCAN", "starting_structure": "a calculated one from the Materials Project"}, "ground_state": {"method": "r²SCAN", "program": "dft", "energy_above_hull_meV_per_atom": 22, "magnetic_order": "ferrimagnetic", "kind_of_order_is_decided_in_this_method": false}, "notes_on_the_results": {"notes": ["A strained cell's electrons did not reach self-consistency.", "The remaining notes are on the crystal's structure and ground state.", "The magnetic order is undecided, since the runs disagree on how the lowest states rank.", "Spin–orbit coupling takes the ground state's density of states at the Fermi level from 1.28 to 1.61 per eV per atom. So large a change may come from a sharp peak, and is then unreliable.", "Spin–orbit coupling takes the ground state's largest spin moment from 0.43 to 0.27 μB."]}, "run_times": {"this_calculation": ["r²SCAN relaxation in a fixed cell for the elastic constants, with its SCF unconverged, 10 runs (22 atoms, 6×6×6 k-mesh, spin-polarised): 6.4 to 22 min each on 16 vCPUs (AMD EPYC), summing to 2.0 h.", "r²SCAN relaxation in a fixed cell for the elastic constants, 4 runs (22 atoms, 6×6×6 k-mesh, spin-polarised): from 17 min (6 steps) to 26 min (4 steps) on 16 vCPUs (AMD EPYC), summing to 88 min.", "Together these used 55 vCPU-hours."]}}